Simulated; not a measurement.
{"formula": "SrBi3CuS6", "space_group": "Pmc2_1", "property": "lattice thermal conductivity", "of": {"temperature_K": 300}, "method": {"name": "the phonons' Boltzmann equation with three-phonon, four-phonon and isotope scattering, and wave-like tunnelling between branches, on forces from r²SCAN", "program": "The DFT code, phono3py 4.13 and FourPhonon 1.3, with our own scripts for the force constants", "known_error": "In our test of r²SCAN near 300 K on 7 crystals with such strongly damped phonons, it was typically a factor of 1.4 from the measured value, and mostly too low."}, "notes": ["The crystal is taken as perfectly ordered, and any mixing of its elements on one kind of site, as in a solid solution, would usually lower the conductivity, and greatly if their masses differ widely.", "The conductivity is a mean over directions, for the perfect lattice as it is at 0 K, whether or not that survives to this temperature.", "The force constants were fitted to the forces in 70 randomly displaced supercells, with Born charges found by perturbation theory with r²SCAN.", "The strongest bonds set the cubic forces' share, which says little of a loosely held atom.", "The carriers' medians are weighted by the heat that each mode carries, and that of the free path needn't be the product of the other two. These medians follow whichever modes still carry the heat, so more scattering can raise them.", "The carriers' speed along a direction is only its part that way, and the figures that name no direction are of the mean.", "Branches are counted from the lowest at each wavevector.", "The phonons' mesh has 275 wavevectors, and a listed mode's share of the heat is that of all its equivalent wavevectors together. The modes nearest Γ also stand for the longer waves that the mesh misses, so their shares, and those of the lowest frequencies, depend on the mesh. The four-phonon rates are sampled at random, so the lifetime and share of a mode that is scattered mostly that way can be far off.", "Tunnelling between branches is in the conductivity, and is left out of the shares of the heat and of the medians.", "An element's sites are numbered in the order in which the structure lists them.", "Wavevectors q are in the reciprocal axes of the conventional cell.", "The vibrations are calculated without spin–orbit coupling, which can shift them with such heavy atoms.", "The remaining notes are on the crystal's structure and ground state.", "The ground state's two gaps alone don't show whether spin–orbit coupling has inverted the bands.", "r²SCAN puts Cu's and Ag's filled d levels too high, so such a compound's gap is typically 0.6 to 1.1 eV too narrow, and can close.", "With spin–orbit coupling a gap in r²SCAN is usually too narrow, unless the bands are inverted, so it needn't be nearer the real one than the gap without."], "caution": "Some of these results are doubtful; see the notes after them.", "values": {"conductivity_W_per_m_K": 0.88, "conductivity_by_axis_W_per_m_K": {"a": 1.3, "b": 0.75, "c": 0.57}, "isotopically_pure_conductivity_W_per_m_K": 0.89, "conductivity_in_100_nm_grains_W_per_m_K": 0.75, "conductivity_by_axis_within_one_100_nm_grain_W_per_m_K": {"a": 1.2, "b": 0.63, "c": 0.44}, "frequency_below_which_heat_is_carried_in_100_nm_grains_cm-1": {"50%": 30, "90%": 95}, "percent_of_heat_by_the_lowest_three_branches_in_100_nm_grains": 56, "lattice_thermal_diffusivity_mm2_per_s": 0.54, "isochoric_heat_capacity_MJ_per_m3_K": 1.63, "heat_carriers": {"median_free_path_nm": 21, "median_speed_km_per_s": 1.6, "median_lifetime_ps": 12, "percent_of_heat_capacity_that_carries_half_the_heat": 0.45}, "heat_carriers_along_the_best_direction": {"median_speed_km_per_s": 1.3, "median_lifetime_ps": 5.6, "percent_of_heat_capacity_that_carries_half_the_heat": 0.76}, "heat_carriers_along_the_worst_direction": {"median_speed_km_per_s": 1.4, "median_lifetime_ps": 21, "percent_of_heat_capacity_that_carries_half_the_heat": 0.08}, "frequency_below_which_heat_is_carried_cm-1": {"50%": 26, "90%": 79}, "percent_of_heat_by_frequency_cm-1": {"0 to 20": 41, "20 to 40": 32, "40 to 60": 12, "60 to 80": 5, "80 to 100": 3, "100 to 120": 2, "120 to 140": 1, "over 140": 4}, "percent_of_heat_by_branch": {"1": 29, "2": 20, "3": 16, "4": 3, "5": 4, "6": 2, "7 to 66": 25}, "modes_that_carry_the_most_heat": [{"branch": 2, "at": "q = (0, 0, 1/5)", "equivalent_wavevectors": 2, "frequency_cm-1": 12, "speed_km_per_s": 1.9, "lifetime_ps": 68, "percent_of_heat": 3.8}, {"branch": 3, "at": "q = (0, 0, 1/5)", "equivalent_wavevectors": 2, "frequency_cm-1": 15, "speed_km_per_s": 2.6, "lifetime_ps": 36, "percent_of_heat": 3.6}, {"branch": 3, "at": "q = (1/11, 0, 0)", "equivalent_wavevectors": 2, "frequency_cm-1": 29, "speed_km_per_s": 3.3, "lifetime_ps": 13, "percent_of_heat": 3.2}, {"branch": 1, "at": "q = (1/11, 1/5, 1/5)", "equivalent_wavevectors": 8, "frequency_cm-1": 18, "speed_km_per_s": 1.8, "lifetime_ps": 16, "percent_of_heat": 3.1}, {"branch": 1, "at": "q = (0, 1/5, 0)", "equivalent_wavevectors": 2, "frequency_cm-1": 12, "speed_km_per_s": 2.0, "lifetime_ps": 47, "percent_of_heat": 3.1}, {"branch": 1, "at": "q = (1/11, 0, 0)", "equivalent_wavevectors": 2, "frequency_cm-1": 12, "speed_km_per_s": 1.9, "lifetime_ps": 37, "percent_of_heat": 3.0}, {"branch": 3, "at": "q = (0, 1/5, 0)", "equivalent_wavevectors": 2, "frequency_cm-1": 19, "speed_km_per_s": 3.0, "lifetime_ps": 19, "percent_of_heat": 2.9}, {"branch": 1, "at": "q = (1/11, 1/5, 0)", "equivalent_wavevectors": 4, "frequency_cm-1": 16, "speed_km_per_s": 1.9, "lifetime_ps": 22, "percent_of_heat": 2.8}], "heat_capacity_weighted_anharmonic_linewidth_percent_of_frequency": 7.6, "cubic_forces_at_classical_thermal_displacements_percent_of_harmonic": 21, "four_phonon_percent_of_heat_carrying_phonons_scattering": 16, "tunnelling_percent_of_conductivity": 35}, "structure": {"cell": {"a": 4.016, "b": 11.135, "c": 11.792}, "sites": [["Sr", "2a", 0, 0.2476, 0], ["Bi", "2a", 0, 0.0758, 0.2981], ["Bi", "2b", 0.5, 0.2147, 0.6665], ["Bi", "2b", 0.5, 0.4356, 0.3346], ["Cu", "2a", 0, 0.4626, 0.5873], ["S", "2a", 0, 0.0534, 0.6059], ["S", "2a", 0, 0.3112, 0.4352], ["S", "2a", 0, 0.3741, 0.7634], ["S", "2b", 0.5, 0.1068, 0.8624], ["S", "2b", 0.5, 0.2014, 0.1964], ["S", "2b", 0.5, 0.4474, 0.031]], "relaxed_in": "r²SCAN", "starting_structure": "a guess, made by putting other elements into another crystal's structure, and relaxing or resizing it with learned potentials"}, "ground_state": {"method": "r²SCAN", "program": "dft", "energy_above_hull_meV_per_atom": 2, "magnetic_order": "none"}, "notes_on_the_results": {"notes": ["The conductivity would be 13% higher without four-phonon scattering, and unchanged in the relaxation-time approximation.", "Our own correction for the longest sound waves, which phono3py's mesh samples poorly, gives 12% of the conductivity.", "The grains' walls are taken to scatter every phonon. The conductivity in grains includes 0.31 W/(m K) of tunnelling, which was calculated again with the walls' scattering added to the modes' widths. The values by axis within one grain include tunnelling.", "Tunnelling isn't calculated again for the mean values without four-phonon scattering and with one isotope of each element, but is held at 0.31 W/(m K).", "By the fitted force constants, the lowest optical mode at Γ is 26 cm⁻¹, moving the atoms mostly along a, with 89% of its kinetic energy on Bi (54% on Bi2 and 21% on Bi3); and the lowest mode of the waves that double the cell, at q = (0, 0, 1/2), is 20 cm⁻¹, moving the atoms mostly along a, with 78% of its kinetic energy on Bi (37% on Bi2 and 23% on Bi3) and 13% on S. Under 40 cm⁻¹ the fit can be off by tens of cm⁻¹, and can hide a weak instability. A mode can be low because its atoms are heavy, so these shares needn't show which atom is held most loosely.", "At 300 K its phonons are strongly damped. Heat then also shifts their frequencies, which is left out, and can change the value by a third or more.", "A separate calculation of its harmonic spectrum, by frozen waves, found no imaginary mode at its own wavevectors."]}, "run_times": {"this_property": ["Drawing of randomly displaced supercells: 2 s on 4 vCPUs (AMD EPYC).", "r²SCAN single point, 74 runs: from 11 s (88 atoms, 4 k-points) to 55 s (110 atoms, 2×2×2 k-mesh) on 16 vCPUs, summing to 31 min.", "r²SCAN DFPT permittivity and Born charges with their ground state (22 atoms, 60 k-points, 350-point k-mesh for the density and further k-points of its own for the field's response): 6.0 min on 16 vCPUs (Intel Xeon).", "phono3py and FourPhonon, phonon Boltzmann transport with three-phonon scattering and randomly sampled four-phonon processes, after a fit of force constants to given forces (22 atoms, 275 three-phonon q-points): 8.8 min on 16 vCPUs (AMD EPYC).", "Together these used 12 vCPU-hours."]}}